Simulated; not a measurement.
{"formula": "DyPS4", "space_group": "I4_1/acd", "property": "point defect", "of": {"defect": "Ca on Dy's site", "site": ["Dy", "8a", 0, 0.25, 0.375]}, "method": {"name": "HSE06 supercell at one k-point, with the atoms held where r²SCAN left them after a search in PBEsol, and corrected for its size", "program": "VASP 6.6.1, with our DFT code for the band gap and the permittivities, and pydefect 0.10.1 for the correction", "known_error": "Only two deep acceptors' levels were checked, which were 0.06 and 0.13 eV deeper than measured; it binds localised holes less deeply than our study in r²SCAN, by up to 2 eV in the widest gaps."}, "notes": ["Charges from +1 to −1 were calculated, in a supercell of 48 atoms whose images lie 10.7 Å apart. There, at one mean-value k-point, away from Γ, VASP relaxed eleven defect structures with PBEsol, and then, with r²SCAN, the best at each charge that the defect held. A relaxation stops, often at its first step in the second functional, once it is predicted to gain under 4 meV more in the first or 8 meV in the second, and that gain is counted. One that runs out of steps may have up to 50 meV left. The size correction (after Kumagai and Oba) uses a static permittivity of 10.3 to 11.7 by axis. Of two sites it is on the one that is lowest at a charge of −1, by 0.01 eV in PBEsol. Its other charges were started only there, and on another site its levels may differ.", "This Ca has no valence electron left to give once the defect's charge is −1, so at +1 the further holes are on the host's atoms. Only the nearest neighbours are listed, so longer bonds may be left out.", "The remaining notes are on the crystal's structure and ground state.", "Dy is calculated as trivalent, with its 4f electrons held in the core, so their moment and levels are left out. Its PAW file is pslibrary's, regenerated with an added f projector that was set by agreement with VASP.", "The gap in r²SCAN is usually too narrow, but the 4f levels that are left out, above all Pr's and Tb's, can really lie inside a wide gap, and make the real one narrower still."], "caution": "Some of these results are doubtful; see the notes after them.", "values": {"host_band_gap_eV": 3.21, "stable_charges": [1, -1], "further_charges_may_be_stable": true, "transition_levels": [{"charges": "+1/-1", "above_valence_band_eV": 0.36, "below_conduction_band_eV": 2.84}]}, "structure": {"origin_choice": 2, "cell": {"a": 10.723, "c": 19.05}, "sites": [["Dy", "8a", 0, 0.25, 0.375], ["Dy", "8b", 0, 0.25, 0.125], ["P", "16e", 0.0376, 0, 0.25], ["S", "32g", 0.0661, 0.0042, 0.8394], ["S", "32g", 0.0878, 0.1134, 0.0033]], "relaxed_in": "r²SCAN", "starting_structure": "a measured one from the Crystallography Open Database"}, "ground_state": {"method": "r²SCAN", "program": "our DFT code", "energy_above_hull_meV_per_atom": 0, "magnetic_order_without_4f_moments": "none"}, "notes_on_the_results": {"notes": ["VASP then ran HSE06 on three of the defect's structures and on the perfect cell, with the atoms held. Those are the states that were stable in r²SCAN or might become so, and the hybrid hasn't tested any other charge. The valence-band top is the perfect cell's highest level, moved by r²SCAN's step from its k-point to the true top, and the gap of 3.2 eV is HSE06's by our DFT code. The 4f electrons of Dy are held in the core, so any band edge, level or trapping that they would bring is left out.", "As the Fermi level rises through the gap, the defect's charge goes from +1 to −1. (+1/−1) lies 0.36 eV above the valence-band top and 2.84 eV below the conduction-band bottom. It takes more than one electron at once, but there the charge 0 lies 0.03 eV higher, so near that a negative U isn't shown.", "Counting from the valence-band top, the study from r²SCAN's energies, in the same gap, has (0/−1) at 0.61 eV. That study's energy at a charge of 0 isn't plain r²SCAN's, whose self-interaction tends to spread a carrier. The trapped hole's energy is taken from its orbital, as calculated in the same structure without that carrier.", "At a charge of −1, it has 8 S at 2.88 to 3.13 Å, where Dy had 8 S at 2.81 to 3.00 Å. At a charge of +1, it has 8 S at 2.78 to 3.37 Å, where Dy had 8 S at 2.81 to 3.00 Å, and lies 0.4 Å off the site, and one S atom has moved 1.7 Å off its site, and two S have formed a bond of 2.19 Å.", "With self-interaction taken out, the study in r²SCAN traps a hole 0.61 eV from the valence-band top, at a charge of 0. Methods can differ by half an eV or more on such a carrier, even on one structure.", "No starting structure put a second hole into the first one's distortion, so a state with two may lie lower than any here, which would deepen its level or add one.", "HSE06 often makes so wide a gap too narrow, by a few tenths of an eV or, in the widest, by over 2 eV, so levels may lie further from one edge or both than is given, and one just inside the true gap may be missed."]}, "run_times": {"this_property": ["Our DFT code, r²SCAN single point (48 atoms, 16 k-points): 21 s on 4 vCPUs (Intel Xeon).", "Our DFT code, HSE06 single point with band energies (48 atoms, 2×2×2 k-mesh, bands at 2 k-points): 3.8 min on 32 vCPUs (AMD EPYC).", "Our DFT code, r²SCAN single point with band energies (48 atoms, 16 k-points, bands at 4 k-points): 16 s on 16 vCPUs (AMD EPYC).", "Our DFT code, r²SCAN DFPT Γ-point phonons, permittivity and Born charges with their ground state (48 atoms, 16 k-points, 16-point k-mesh for the field's response in a reduced basis): 17 min on 32 vCPUs (AMD EPYC).", "pydefect, finite-size charge corrections, 20 runs: 2 to 5 s each on 4 vCPUs, summing to 57 s.", "Its runs, timed or not, include those on the perfect crystal, and the semilocal search for the defect's structures."]}}